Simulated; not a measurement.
{"formula": "YCu2ScO4", "space_group": "P-3m1", "property": "infrared spectrum", "method": {"name": "r²SCAN, from the harmonic vibrations at Γ and the Born charges", "program": "dft", "known_error": "In our tests of r²SCAN on 200 measured infrared and Raman lines of 41 crystals, half of the frequencies were within 1.6% and nine in ten within 7%, soft ones worst, but no intensity was compared with a measurement."}, "notes": ["By symmetry, the optical modes are 3A1g + 3Eg, seen in Raman spectra alone; and 4A2u + 4Eu, seen in infrared spectra alone.", "Only a few kinds of bond are examined in naming a mode's motion, so it may also stretch others.", "The lines are at their harmonic, transverse frequencies. Stability away from Γ wasn't calculated. Intensities are areas, averaged over directions and for a mole of the formula as it's written. A relative one has the largest as 100, and is null where symmetry forbids the line. Brackets give the direction of the field that is absorbed. Only the main shares of the kinetic energy are given.", "The remaining notes are on the crystal's structure and ground state.", "r²SCAN binds monovalent Cu in oxides too weakly against divalent Cu and the metal, by about 0.1 eV for each Cu atom in our test against measurement. So it makes Cu₂O unstable against CuO and Cu, though the real one is stable.", "r²SCAN puts Cu's and Ag's filled d levels too high, so such a compound's gap is typically 0.8 to 1.5 eV too narrow, and can close."], "values": {"infrared_active_lines": 8, "strongest_line_cm-1": 348, "its_intensity_km_per_mol": 2109, "total_intensity_km_per_mol": 5337, "highest_polar_longitudinal_frequency_cm-1": 733, "lines": [{"frequency_cm-1": 44, "symmetry": "Eu (⊥ c)", "relative_intensity": 0, "raman_active": false, "kinetic_energy": "Y 36%, O 31%, Sc 31%"}, {"frequency_cm-1": 108, "symmetry": "Eg", "relative_intensity": null, "raman_active": true, "kinetic_energy": "Cu 99%", "motion": "shifts CuO₂ groups"}, {"frequency_cm-1": 130, "symmetry": "Eu (⊥ c)", "relative_intensity": 7, "raman_active": false, "kinetic_energy": "Cu 56%, Sc 26%"}, {"frequency_cm-1": 222, "symmetry": "A2u (∥ c)", "relative_intensity": 0, "raman_active": false, "kinetic_energy": "Y 60%, Sc 24%"}, {"frequency_cm-1": 224, "symmetry": "A1g", "relative_intensity": null, "raman_active": true, "kinetic_energy": "Cu 84%, O 16%", "motion": "shifts CuO₂ groups"}, {"frequency_cm-1": 277, "symmetry": "Eu (⊥ c)", "relative_intensity": 64, "raman_active": false, "kinetic_energy": "O 67%, Sc 29%", "motion": "stretches Sc–O"}, {"frequency_cm-1": 300, "symmetry": "A2u (∥ c)", "relative_intensity": 15, "raman_active": false, "kinetic_energy": "Sc 55%, Cu 30%"}, {"frequency_cm-1": 348, "symmetry": "Eu (⊥ c)", "relative_intensity": 100, "raman_active": false, "kinetic_energy": "O 78%, Y 20%", "motion": "stretches Y–O"}, {"frequency_cm-1": 371, "symmetry": "Eg", "relative_intensity": null, "raman_active": true, "kinetic_energy": "O 100%", "motion": "turns CuO₂ groups"}, {"frequency_cm-1": 402, "symmetry": "Eg", "relative_intensity": null, "raman_active": true, "kinetic_energy": "O 99%", "motion": "bends CuO₂ groups"}, {"frequency_cm-1": 624, "symmetry": "A2u (∥ c)", "relative_intensity": 66, "raman_active": false, "kinetic_energy": "O 75%, Cu 24%", "motion": "stretches Cu–O antisymmetrically"}, {"frequency_cm-1": 687, "symmetry": "A2u (∥ c)", "relative_intensity": 0, "raman_active": false, "kinetic_energy": "O 91%", "motion": "stretches Cu–O symmetrically"}, {"frequency_cm-1": 688, "symmetry": "A1g", "relative_intensity": null, "raman_active": true, "kinetic_energy": "O 100%", "motion": "stretches Cu–O symmetrically"}, {"frequency_cm-1": 737, "symmetry": "A1g", "relative_intensity": null, "raman_active": true, "kinetic_energy": "O 84%, Cu 16%", "motion": "stretches Cu–O antisymmetrically"}]}, "structure": {"cell": {"a": 3.381, "c": 11.348}, "sites": [["Y", "1a", 0, 0, 0], ["Cu", "2d", "1/3", "2/3", 0.2569], ["Sc", "1b", 0, 0, 0.5], ["O", "2d", "1/3", "2/3", 0.0969], ["O", "2d", "1/3", "2/3", 0.4165]], "relaxed_in": "r²SCAN", "starting_structure": "a calculated one from the Open Quantum Materials Database"}, "ground_state": {"method": "r²SCAN", "program": "dft", "energy_above_hull_meV_per_atom": 59, "magnetic_order": "none"}, "notes_on_the_results": {"notes": ["The Born charges, as means over directions and each element's atoms, are 3.95 for Y, 0.52 for Cu, 4.00 for Sc and −2.25 for O. A line's dipole needn't follow from the mean Born charges, since their principal values run from 0.12 to 1.30 for Cu and from 3.10 to 4.45 for Sc."]}, "run_times": {"this_property": ["r²SCAN DFPT Γ-point phonons, permittivity and Born charges with their ground state (8 atoms, 144 k-points, further k-points of its own for the field's response): 16 s on 16 vCPUs (AMD EPYC)."]}}